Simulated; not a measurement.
{"formula": "InGe2TaO8", "space_group": "I-4m2", "property": "elastic stiffness", "method": {"name": "r²SCAN, from the stresses under strains of about 1% with the atoms relaxed, at 0 K", "program": "dft", "known_error": "In our tests of r²SCAN on semiconductors and insulators without moments, the bulk modulus was typically 6% from the measured one (167 crystals), and the shear modulus 4%, mostly too high (57)."}, "notes": ["The constants are the independent ones, in Voigt's notation, with x along a and y in the plane of a and b.", "The first three moduli are a polycrystal's, as Hill's means of Reuss's and Voigt's bounds, and they give the sound speeds and the Debye temperature. The hydrostatic bulk modulus is a single crystal's, in the limit of zero pressure. The minimum conductivity is Cahill's estimate of what vibrations alone would carry in the same solid fully disordered, at high temperature, and isn't the crystal's.", "An elastically stable crystal can still have unstable vibrations.", "The values leave out spin–orbit coupling.", "The remaining notes are on the crystal's structure and ground state.", "In a wide-gap oxide of Ti, V, Nb, Ta, Mo or W, the gap in r²SCAN is typically 0 to 15% below the measured edge of absorption, by our tests."], "structure": {"cell": {"a": 6.61, "c": 6.259}, "sites": [["In", "2a", 0, 0, 0], ["Ge", "2b", 0, 0, 0.5], ["Ge", "2c", 0, 0.5, 0.25], ["Ta", "2d", 0, 0.5, 0.75], ["O", "8i", 0.199, 0, 0.317], ["O", "8i", 0.3191, 0, 0.9537]], "relaxed_in": "r²SCAN", "starting_structure": "a calculated one from the Alexandria database"}, "values": {"bulk_modulus_GPa": 222, "shear_modulus_GPa": 88.0, "young_modulus_GPa": 233, "poisson_ratio": 0.33, "elastically_stable": true, "elastic_constants_GPa": {"C11": 381, "C12": 95.9, "C13": 152, "C33": 463, "C44": 81.1, "C66": 43.1}, "density_g_per_cm3": 6.91, "hydrostatic_bulk_modulus_GPa": 220, "bulk_modulus_bounds_GPa": [220, 225], "shear_modulus_bounds_GPa": [79.9, 96.1], "universal_anisotropy_index": 1.0, "bulk_over_shear_modulus": 2.52, "young_moduli_along_x_y_z_GPa": [325, 325, 366], "linear_compressibilities_along_x_y_z_per_TPa": [1.78, 1.78, 1.0], "longitudinal_sound_speed_km_per_s": 7.01, "transverse_sound_speed_km_per_s": 3.57, "mean_sound_speed_km_per_s": 4.0, "debye_temperature_K": 529, "minimum_lattice_thermal_conductivity_W_per_m_K": 1.6}, "ground_state": {"method": "r²SCAN", "program": "dft", "energy_above_hull_meV_per_atom": 92, "magnetic_order": "none"}, "run_times": {"this_property": ["r²SCAN relaxation in a fixed cell for the elastic constants, 2 runs (12 atoms, 5×5×5 k-mesh, 6 steps): 17 to 19 s each on 16 vCPUs (Intel Xeon).", "r²SCAN relaxation in a fixed cell for the elastic constants, 3 runs (12 atoms, 5×5×5 k-mesh): from 14 s (1 step) to 32 s (4 steps) on 4 vCPUs (Intel Xeon), summing to 76 s.", "Together these used 15 vCPU-minutes."]}}